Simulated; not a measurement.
{"formula": "Cu3TaTeSe2S", "space_group": "Cm", "property": "refractive index and optical absorption", "method": {"name": "r²SCAN by independent particles, moved to HSE06's gap, without excitons, local fields, phonons or spin–orbit coupling", "program": "dft", "known_error": "In our tests on 54 crystals with direct gaps over 1.2 eV, it missed the refractive index measured below the gap by 3% on average, while Abbe numbers were about a quarter too high, and absorption near the edge was often only half the measured."}, "notes": ["If p, d or f levels of Te form a band edge, spin–orbit coupling mixes them, which can brighten a weak or forbidden transition, though not one that parity forbids, and can shrink the spread between polarisations.", "The onsets share the error of HSE06's gap. In our tests on nine compounds of Cu with an early transition metal, HSE06 was usually too wide, by 0.3 eV on average, and in two such oxides of Ag it was within 0.25.", "Coordinates of k are in the reciprocal axes of the conventional cell.", "The remaining notes are on the crystal's structure and ground state.", "r²SCAN puts Cu's and Ag's filled d levels too high, so such a compound's gap is typically 0.6 to 1.1 eV too narrow, and can close."], "caution": "Some of these results are doubtful; see the notes after them.", "values": {"refractive_index_at_long_wavelengths": 2.68, "electronic_permittivity": 7.18, "refractive_index_at_589_nm": 2.95, "refractive_index_at_589_nm_by_polarisation": {"at 41° from a": 2.88, "along b": 2.93, "at 43° from c": 3.02}, "birefringence_at_long_wavelengths": 0.097, "birefringence_at_589_nm": 0.14, "abbe_number": null, "onset_of_direct_absorption_at_1_per_μm_eV": 2.86, "onset_above_band_gap_eV": 0.66, "onset_of_direct_absorption_at_10_per_μm_eV": 3.03, "direct_absorption_at_589_nm_per_μm": 0, "efficiency_of_an_ideal_solar_cell_0.5_μm_thick_by_direct_absorption_percent": 4.7}, "structure": {"cell": {"a": 8.033, "b": 8.074, "c": 5.712, "beta": 92.48}, "sites": [["Cu", "2a", 0, 0, 0], ["Cu", "4b", 0.2443, 0.2432, 0.4933], ["Ta", "2a", 0.992, 0, 0.4983], ["Te", "2a", 0.7204, 0, 0.2189], ["Se", "4b", 0.4995, 0.2533, 0.7441], ["S", "2a", 0.2235, 0, 0.2729]], "relaxed_in": "r²SCAN", "starting_structure": "a calculated one from the Materials Project"}, "ground_state": {"method": "r²SCAN", "program": "dft", "energy_above_hull_meV_per_atom": 0, "magnetic_order": "none"}, "notes_on_the_results": {"notes": ["Every transition is moved up by 0.71 eV, which makes the least direct gap 2.81 eV, as in HSE06. The band gap in HSE06 is 2.20 eV, and without phonons nothing is absorbed between the two.", "The transition across r²SCAN's least direct gap, at the zone-boundary point k = (0.5, 0.5, 0), is weak: its Kane energy 2|p|²/m is 0.06 eV, as a mean over polarisations. The first transition at that point whose mean Kane energy is 1 eV or more lies 0.80 eV higher.", "Some polarisation reaches 1 per μm at 2.83 eV, and at 2.91 eV all of them do, a spread of 0.08 eV. The first polarisation lies at 32° from c and the last at 28° from a, 84° apart.", "Up to 10 eV, the mean ε₂, smoothed, has 6 peaks, of which the lowest in energy and the most prominent are 10 at 3.5 eV, 11 at 4.4 eV, 7.0 at 6.7 eV and 7.0 at 8.1 eV.", "The mean index rises by 0.2854 from 656 to 486 nm, for an Abbe number of 6.8, which doesn't count, since with phonons the crystal would absorb some of that light across its indirect gap.", "Sunlight (AM1.5G) offers 10.7 mA/cm² above the band gap of 2.20 eV, of which a film 500 nm thick on a mirror, with no reflection at its front, absorbs 2.7 by direct transitions. With only the radiative loss of a perfect absorber with that gap, a film's efficiency would be 4.7%. With so indirect a gap a real film also absorbs with a phonon's help, as silicon does, and could be far more efficient.", "Spin–orbit coupling, which is left out, narrows the band gap by 0.08 eV, but hardly changes the least direct one."]}, "run_times": {"this_property": ["HSE06 single point with band energies (8 atoms, 48 k-points, bands at 7 k-points): 31 s on 16 vCPUs (AMD EPYC).", "r²SCAN single point with independent-particle optics, 2 runs (8 atoms, 96 k-points): 33 s (1 k-point for the optics, 20 empty bands) and 8.7 min (40 empty bands) on 4 vCPUs (AMD EPYC).", "Together these used 45 vCPU-minutes."]}}